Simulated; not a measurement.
{"formula": "NbRuB", "space_group": "Pmma", "property": "surface energy and work function", "of": {"face": "(1 0 0)", "terminations": ["half a plane of Ru, with B at 0.47 Å beneath it as cut", "half a plane of Ru, with NbRuB at 1.36 Å beneath it as cut"]}, "method": {"name": "r²SCAN on a slab", "program": "dft", "known_error": "In our r²SCAN tests, work functions were 0.2 eV too low on average and up to 0.7 (37 faces of 16 crystals), and five elements' mean surface energies within 21% of measurement; compounds' are untested."}, "notes": ["The surface stress is rough: in our test on one face of a metal, it went from 0.8 to 1.9 N/m with the mesh and the thickness.", "The cut leaves half of one plane on each side, and a face that ends in a whole plane can have very different values.", "The cut breaks 24.9 Nb–Ru (2.75 to 2.87 Å), 15.0 Nb–B (2.48 to 2.68 Å), 12.5 Ru–B (2.22 to 2.45 Å), 10.0 Nb–Nb (3.24 to 3.25 Å) and 7.5 Ru–Ru (2.72 to 2.89 Å) bonds per nm², for the two new faces together.", "The slab's two sides differ, so its energy and stress are their means, and any pair of numbers is in the order of the terminations.", "The slab is bare and stoichiometric. A learned potential (PET-OMat) chose its cut and starting positions, from which r²SCAN relaxed it, with its middle held. A reconstruction may have been missed, and no other thickness was tried."], "caution": "Some of these results are doubtful; see the notes after them.", "structure": {"cell": {"a": 10.908, "b": 3.149, "c": 6.369}, "sites": [["Nb", "2e", 0.25, 0, 0.1434], ["Nb", "4i", 0.0439, 0, 0.7771], ["Ru", "2f", 0.25, 0.5, 0.7966], ["Ru", "4j", 0.1254, 0.5, 0.4273], ["B", "2e", 0.25, 0, 0.5491], ["B", "4j", 0.0826, 0.5, 0.0493]], "relaxed_in": "r²SCAN", "starting_structure": "a calculated one from the Materials Project", "slab": {"atoms": 36, "thickness_A": 10.9, "surface_cell": {"a": 3.15, "b": 12.74, "gamma": 90.0}}}, "values": {"mean_surface_energy_J_per_m2": 3.12, "work_function_eV": [4.28, 4.16], "mean_tensile_surface_stress_averaged_over_directions_N_per_m": 2.3, "outer_atoms_move_out_from_slab_middle_A": [{"Ru": -0.21}, {"Ru": -0.11}]}, "ground_state": {"method": "r²SCAN", "program": "dft", "energy_above_hull_meV_per_atom": 9, "magnetic_order": "none"}, "notes_on_the_results": {"notes": ["The final run, on a finer mesh than the relaxation's, leaves forces of up to 0.09 eV/Å, so the moves are rough.", "Another cut of this face gives 3.0 J/m², as the mean of its two sides.", "The remaining notes are on the crystal's structure and ground state.", "Learned potentials relaxed some other structures of this formula and put them higher, and DFT didn't calculate them, so one may still be lower."]}, "run_times": {"this_property": ["The learned potential PET-OMat, first guess at the structure, which DFT may not use (18 atoms): 9 s on 4 vCPUs (AMD EPYC).", "The learned potential PET-OMat, screening and relaxations of candidate slabs, 3 runs (at most 112 atoms): from 66 s (1 face) to 3.7 min (13 faces) on 16 vCPUs (AMD EPYC), summing to 6.0 min.", "r²SCAN relaxation in a fixed cell (90 atoms, 18 k-points, cell with vacuum, 7 steps): 3.3 min on 16 vCPUs (Intel Xeon).", "r²SCAN relaxation in a fixed cell, 2 runs (cell with vacuum): 1.9 min (18 atoms, 72 k-points, 7 steps) and 4.4 min (36 atoms, 48 k-points, 6 steps) on 4 vCPUs (Intel Xeon).", "r²SCAN single point (90 atoms, 32 k-points, cell with vacuum): 6 s on one H100 GPU.", "r²SCAN single point, 5 runs: from 38 s (18 atoms, 990 k-points) to 2.5 min (18 atoms, 960 k-points) on 4 vCPUs, summing to 7.2 min.", "r²SCAN relaxation in a fixed cell (36 atoms, 36 k-points, cell with vacuum, 6 steps): 63 s on 16 vCPUs (AMD EPYC).", "r²SCAN single point, 2 runs (36 atoms): 57 s (540 k-points) and 67 s (90 k-points, cell with vacuum) on 16 vCPUs (AMD EPYC).", "Together these used 4.2 vCPU-hours and 6 s of an H100.", "These runs were for 4 cuts of its faces together."]}}